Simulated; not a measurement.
{"formula": "NdIr2", "space_group": "Fd-3m", "property": "relaxed structure and ground state", "method": {"name": "rVV10", "program": "VASP 6.6.1", "in_general": "The crystal is relaxed with density functional theory in VASP, a plane-wave PAW code, using rVV10, a nonlocal van der Waals functional, with spin. DFT starts from a learned potential's guess (PET-MAD or PET-OMat) where that lies near the starting structure, and from the starting structure too where the guess goes far. A few collinear magnetic orders are tried wherever a moment survives, and the relaxation keeps the starting symmetry unless such an order lowers it. All this is at 0 K, for perfectly ordered crystals, without zero-point energy, spin–orbit coupling or a Hubbard U. VASP gives the energies, forces and stresses, and our own optimiser moves the atoms and the cell, with the stress corrected for the finite cutoff.", "caveats": ["Holding 4f in the core can leave false steps in formation energy against La and Lu, which keep it in the valence. We haven't measured them in rVV10. A frozen 4f shell overstates the lanthanides' contraction. In our r²SCAN tests against measured cells, insulators' volumes were typically 2% too large with Pr or Nd and 1 to 2% too small with Dy to Tm, against 0.5% too large with Y, La or Lu.", "Our PAW files hold the 4f electrons of Nd in the core, as those of a trivalent ion, so its 4f moments and levels are left out unless a method treats that shell by name."]}, "notes": ["Nd is calculated as trivalent, with its 4f electrons held in the core, so their moment and levels are left out.", "Holding 4f in the core can leave false steps in formation energy against La and Lu, which keep it in the valence. We haven't measured them in rVV10. A frozen 4f shell overstates the lanthanides' contraction. In our r²SCAN tests against measured cells, insulators' volumes were typically 2% too large with Pr or Nd and 1 to 2% too small with Dy to Tm, against 0.5% too large with Y, La or Lu."], "structure": {"origin_choice": 2, "cell": {"a": 7.771}, "sites": [["Nd", "8a", 0.125, 0.125, 0.125], ["Ir", "16d", 0.5, 0.5, 0.5]], "relaxed_in": "rVV10", "starting_structure": "a measured one from the Crystallography Open Database", "before_relaxation": {"space_group": "Fd-3m", "origin_choice": 2, "cell": {"a": 7.605}, "sites": [["Nd", "8a", 0.125, 0.125, 0.125], ["Ir", "16d", 0.5, 0.5, 0.5]]}}, "values": {"volume_Å3_per_atom": 19.55, "density_g_per_cm3": 14.97, "formation_energy_eV_per_atom": -0.709, "band_gap_eV": 0.0, "magnetic_order_without_4f_moments": "none"}, "measured": ["Measured at an unlisted temperature: a = 7.605 Å (Lawrence et al., Physical Review B 29, 568, 1984; COD 1538594). The relaxed volume is 6.7% larger."], "notes_on_the_results": {"notes": ["Relaxed NdIr₂: space group Fd-3m, 6 atoms in the primitive cell, 19.55 Å³ per atom, 14.97 g/cm³", "Neighbours: Nd has 12 Ir at 3.22 Å and 4 Nd at 3.36 Å. Ir has 6 Ir at 2.75 Å and 6 Nd at 3.22 Å [icosahedron].", "Formation energy: −0.709 eV per atom, from double hcp Nd (space group P6_3/mmc) and fcc Ir (space group Fm-3m).", "Magnetism: no moments. No lower state came from starting with parallel spins. Nd's 4f moment is left out, since its 4f electrons are held in the core.", "Band gap (rVV10): none, so it is a metal. The density of states at the Fermi level, averaged over about 0.1 eV, is 0.46 per eV per atom."]}, "run_times": {"this_calculation": ["VASP, rVV10 single point, 4 runs (6 atoms): from 25 s (7×7×7 k-mesh) to 49 s (6×6×6 k-mesh, spin-polarised, light settings) on 16 vCPUs, summing to 2.3 min.", "The learned potential PET-OMat, finite-difference Hessian to precondition DFT's relaxation (6 atoms): 10 s on 4 vCPUs (AMD EPYC).", "VASP, rVV10 relaxation (6 atoms, 6×6×6 k-mesh, 3 steps): 1.9 min on 16 vCPUs (AMD EPYC).", "VASP, rVV10 single point with band energies (6 atoms, 7×7×7 k-mesh, bands at 45 k-points): 47 s on 16 vCPUs (Intel Xeon).", "Together these used 80 vCPU-minutes."]}}